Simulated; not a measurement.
{"formula": "AgInS2", "space_group": "I-42d", "property": "lattice thermal conductivity", "of": {"temperature_K": 600}, "method": {"name": "the phonons' Boltzmann equation with three-phonon, four-phonon and isotope scattering, and wave-like tunnelling between branches, on forces from r²SCAN", "program": "The DFT code, phono3py 4.13 and FourPhonon 1.3, with our own scripts for the force constants", "known_error": "In our tests near 300 K, some in PBEsol, crystals that were too anharmonic for this method or had imaginary modes came out at 0.3 to 4 times the measured value."}, "notes": ["Wavevectors q are in the reciprocal axes of the conventional cell.", "The remaining notes are on the crystal's structure and ground state.", "r²SCAN puts Cu's and Ag's filled d levels too high, so such a compound's gap is typically 0.6 to 1.1 eV too narrow, and can close."], "caution": "Some of these results are doubtful; see the notes after them.", "values": {"conductivity_W_per_m_K": null}, "structure": {"cell": {"a": 5.898, "c": 11.327}, "sites": [["Ag", "4a", 0, 0, 0], ["In", "4b", 0, 0, 0.5], ["S", "8d", 0.2619, 0.25, 0.125]], "relaxed_in": "r²SCAN", "starting_structure": "a measured one from the Crystallography Open Database"}, "ground_state": {"method": "r²SCAN", "program": "dft", "energy_above_hull_meV_per_atom": 0, "magnetic_order": "none"}, "notes_on_the_results": {"notes": ["The conductivity isn't settled at 600 K, since in displacements as large as thermal motion's the cubic forces are 33.4% of the harmonic ones, and we trust this perturbation theory only up to 30%. The fitted force constants give no imaginary phonon.", "Its phonons' widths are on average 8.9% of their frequencies, where we trust this perturbation theory only up to 8%. Without four-phonon scattering, whose calculated rates are unsure once they are so high, the mean width would be 3.3%. The solution itself came to 0.47 W/(m K), as a mean over directions. That and the figures below may be far off, and count as no values. In our tests, crystals that were too anharmonic mostly came out at 0.4 to 0.9 times their measured conductivities, but CuI at 4 times. The force constants were fitted to the forces in 140 randomly displaced supercells, with Born charges found by perturbation theory with r²SCAN.", "By direction, the solution came to 0.45 W/(m K) in the plane of a and b, and 0.50 along c.", "The heat capacity is 1.65 MJ/(m³ K). In displacements as large as classical thermal motion's, the cubic forces are 33% of the harmonic ones. The strongest bonds set that figure, which says little of a loosely held atom. Over all the modes, most of which carry little heat, the phonons' widths are on average 8.9% of their frequencies, and would be 3.3% without four-phonon scattering. Four-phonon collisions make 49% of the scattering of those that carry the heat.", "Half of the heat is carried by phonons below 24 cm⁻¹, and nine tenths below 90, in a spectrum that reaches 343 and whose widest gap runs from 140 to 192. Half is carried by free paths of over 7.4 nm, in modes that hold 0.62% of the heat capacity. Half is carried by phonons that are faster than 1.6 km/s, and half by those that live longer than 4.3 ps. These medians follow whichever modes still carry the heat, so more scattering can raise them.", "By frequency, in steps of 20 cm⁻¹ from zero, the shares of the heat are 39, 28, 11, 7, 7 and 2%, with 5% above 120. By branch, counted from the lowest at each wavevector, the first 6 carry 33, 23, 10, 3, 5 and 3%, and the other 18 together 23%.", "These are the 8 modes with the largest shares of the heat on this mesh of 1,210 wavevectors, each with its number of equivalent wavevectors, its frequency, speed and lifetime, and their joint share: branch 1 at q = (1/11, 0, 0), ×4, 9 cm⁻¹, 1.8 km/s, 61 ps, 7.3%; branch 1 at q = (1/11, 0, 1/5), ×8, 10 cm⁻¹, 1.3 km/s, 36 ps, 4.4%; branch 3 at q = (0, 0, 1/5), ×2, 22 cm⁻¹, 3.6 km/s, 12 ps, 3.8%; branch 2 at q = (1/11, 0, 0), ×4, 10 cm⁻¹, 1.9 km/s, 28 ps, 3.7%; branch 2 at q = (1/11, 0, 1/5), ×8, 18 cm⁻¹, 2.0 km/s, 11 ps, 3.2%; branch 3 at q = (1/11, 0, 0), ×4, 20 cm⁻¹, 3.8 km/s, 5.6 ps, 3.0%; branch 1 at q = (1/11, 1/11, 1/5), ×8, 14 cm⁻¹, 1.4 km/s, 24 ps, 2.8%; branch 1 at q = (2/11, 1/11, 1/5), ×16, 19 cm⁻¹, 1.6 km/s, 7.5 ps, 2.2%. The modes nearest Γ also stand for the longer waves that the mesh misses, so their shares, and those of the lowest frequencies, depend on the mesh. The four-phonon rates are sampled at random, so the lifetime and share of a mode that is scattered mostly that way can be far off.", "It would be 103% higher without four-phonon scattering, the same with one isotope of each element, and the same by relaxation times, which treat every collision as resisting the flow. The rise without four-phonon scattering is more than those collisions' share suggests, partly since it rests on modes with little other scattering, which are sampled coarsely. Tunnelling between modes gives 34% of it, or 0.16 W/(m K), which is left out of the shares of the heat above. Tunnelling isn't calculated again for any figure in grains, with one isotope or without four-phonon scattering. Our own correction for the longest sound waves, which phono3py's mesh samples poorly, gives 10% of the conductivity. In grains of 100 nm, whose walls scatter every phonon, it is 0.42 W/(m K), or 89% as much.", "At 600 K its phonons are strongly damped. Heat then also shifts their frequencies, which is left out, and can change the value by a third or more.", "A separate calculation of its harmonic spectrum, by frozen waves, found no imaginary mode at its own wavevectors."]}, "run_times": {"this_property": ["Drawing of randomly displaced supercells: 2 s on 4 vCPUs (AMD EPYC).", "r²SCAN single point, 76 runs: from 7 s (32 atoms, 12 k-points) to 47 s (40 atoms, 9 k-points) on 16 vCPUs, summing to 21 min.", "r²SCAN single point, 68 runs: from 12 s (24 atoms, 9 k-points) to 63 s (40 atoms, 6 k-points) on 4 vCPUs (AMD EPYC), summing to 34 min.", "r²SCAN DFPT permittivity and Born charges with their ground state, 2 runs (8 atoms): 4.0 min (147 k-points, 256-point k-mesh for the field's response in a reduced basis) and 16 min (432 k-points, 1,344-point k-mesh for the field's response in a reduced basis) on 16 vCPUs.", "phono3py and FourPhonon, phonon Boltzmann transport with three-phonon scattering and randomly sampled four-phonon processes, after a fit of force constants to given forces (8 atoms, 1,210 three-phonon q-points): 2.6 min on 16 vCPUs (Intel Xeon).", "Together these used 14 vCPU-hours."]}}